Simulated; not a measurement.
{"formula": "CrP3O9", "space_group": "P2_1/c", "property": "infrared spectrum", "method": {"name": "r²SCAN+U (U = 1 eV on Cr), from the harmonic vibrations at Γ and the Born charges, with those charges from Berry phases, and with the electronic permittivity in HSE06", "program": "dft", "known_error": "In our tests of r²SCAN on 200 measured infrared and Raman lines of 41 crystals, half of the frequencies were within 1.6% and nine in ten within 7%, soft ones worst, but no intensity was compared with a measurement; none of those tests was on a magnet."}, "notes": ["In our tests HSE06's electronic permittivity was 5% below the measured one in MnO, and 7 to 25% below PBEsol+U's in four oxides.", "By symmetry, the optical modes are 39Ag + 39Bg, seen in Raman spectra alone; and 38Au + 37Bu, seen in infrared spectra alone.", "Only a few kinds of bond are examined in naming a mode's motion, so it may also stretch others.", "The lines are at their harmonic, transverse frequencies. Stability away from Γ wasn't calculated. Intensities are areas, averaged over directions and for a mole of the formula as it's written. A relative one has the largest as 100, and is null where symmetry forbids the line. Brackets give the direction of the field that is absorbed. Only the main shares of the kinetic energy are given.", "The remaining notes are on the crystal's structure and ground state.", "In our tests on oxides, the gap in r²SCAN with a U missed measured ones by 0.5 eV on average, and was about as often too wide as too narrow.", "r²SCAN+U can choose the wrong magnetic order, or give one to a crystal that really has none."], "caution": "The crystal's structure or ground state is in some doubt; see the notes after the results.", "structure": {"cell": {"a": 6.249, "b": 15.288, "c": 8.342, "beta": 105.94}, "sites": [["Cr", "4e", 0.1181, 0.1371, 0.376], ["P", "4e", 0.1498, 0.0444, 0.7208], ["P", "4e", 0.2067, 0.1609, 0.0161], ["P", "4e", 0.4126, 0.6127, 0.208], ["O", "4e", 0.0531, 0.0111, 0.3397], ["O", "4e", 0.0666, 0.1533, 0.1339], ["O", "4e", 0.1621, 0.0744, 0.9051], ["O", "4e", 0.1729, 0.1221, 0.6193], ["O", "4e", 0.183, 0.2377, 0.9047], ["O", "4e", 0.1976, 0.6595, 0.1442], ["O", "4e", 0.3698, 0.5138, 0.2536], ["O", "4e", 0.4339, 0.1124, 0.4002], ["O", "4e", 0.4648, 0.1518, 0.113]], "relaxed_in": "r²SCAN+U (U = 1 eV on Cr)", "starting_structure": "a measured one from the Crystallography Open Database"}, "values": {"infrared_active_lines": 75, "strongest_line_cm-1": 965, "its_intensity_km_per_mol": 1741, "total_intensity_km_per_mol": 11445, "highest_polar_longitudinal_frequency_cm-1": 1342, "lines": [{"frequency_cm-1": 56, "symmetry": "Au (∥ b)", "relative_intensity": 0, "raman_active": false, "kinetic_energy": "O 59%, P 26%, Cr 15%", "motion": "shifts P₆O₁₈ groups"}, {"frequency_cm-1": 67, "symmetry": "Au (∥ b)", "relative_intensity": 0, "raman_active": false, "kinetic_energy": "O 59%, P 28%", "motion": "shifts P₆O₁₈ groups"}, {"frequency_cm-1": 73, "symmetry": "Bg", "relative_intensity": null, "raman_active": true, "kinetic_energy": "O 73%, P 24%", "motion": "bends P₆O₁₈ groups"}, {"frequency_cm-1": 78, "symmetry": "Ag", "relative_intensity": null, "raman_active": true, "kinetic_energy": "O 72%, P 21%", "motion": "bends P₆O₁₈ groups"}, {"frequency_cm-1": 88, "symmetry": "Bg", "relative_intensity": null, "raman_active": true, "kinetic_energy": "O 67%, P 24%"}, {"frequency_cm-1": 90, "symmetry": "Ag", "relative_intensity": null, "raman_active": true, "kinetic_energy": "O 52%, P 26%, Cr 22%", "motion": "turns P₆O₁₈ groups"}, {"frequency_cm-1": 99, "symmetry": "Bu (⊥ b)", "relative_intensity": 0, "raman_active": false, "kinetic_energy": "O 89%", "motion": "bends P₆O₁₈ groups"}, {"frequency_cm-1": 100, "symmetry": "Ag", "relative_intensity": null, "raman_active": true, "kinetic_energy": "O 72%, P 26%", "motion": "bends P₆O₁₈ groups"}, {"frequency_cm-1": 101, "symmetry": "Au (∥ b)", "relative_intensity": 0, "raman_active": false, "kinetic_energy": "O 82%, P 15%", "motion": "bends P₆O₁₈ groups"}, {"frequency_cm-1": 108, "symmetry": "Ag", "relative_intensity": null, "raman_active": true, "kinetic_energy": "O 57%, P 29%"}, {"frequency_cm-1": 108, "symmetry": "Bg", "relative_intensity": null, "raman_active": true, "kinetic_energy": "O 73%, P 25%", "motion": "bends P₆O₁₈ groups"}, {"frequency_cm-1": 115, "symmetry": "Bg", "relative_intensity": null, "raman_active": true, "kinetic_energy": "O 58%, Cr 25%, P 17%"}, {"frequency_cm-1": 126, "symmetry": "Bu (⊥ b)", "relative_intensity": 0, "raman_active": false, "kinetic_energy": "O 67%, P 21%"}, {"frequency_cm-1": 143, "symmetry": "Ag", "relative_intensity": null, "raman_active": true, "kinetic_energy": "O 61%, P 26%"}, {"frequency_cm-1": 145, "symmetry": "Bg", "relative_intensity": null, "raman_active": true, "kinetic_energy": "O 61%, P 33%", "motion": "turns P₆O₁₈ groups"}, {"frequency_cm-1": 157, "symmetry": "Au (∥ b)", "relative_intensity": 0, "raman_active": false, "kinetic_energy": "O 73%, P 19%", "motion": "bends P₆O₁₈ groups"}, {"frequency_cm-1": 169, "symmetry": "Bu (⊥ b)", "relative_intensity": 0, "raman_active": false, "kinetic_energy": "O 74%, P 16%", "motion": "bends P₆O₁₈ groups"}, {"frequency_cm-1": 170, "symmetry": "Ag", "relative_intensity": null, "raman_active": true, "kinetic_energy": "O 74%", "motion": "bends P₆O₁₈ groups"}, {"frequency_cm-1": 172, "symmetry": "Bg", "relative_intensity": null, "raman_active": true, "kinetic_energy": "O 68%, P 26%"}, {"frequency_cm-1": 174, "symmetry": "Au (∥ b)", "relative_intensity": 0, "raman_active": false, "kinetic_energy": "O 73%, P 22%", "motion": "bends P₆O₁₈ groups"}, {"frequency_cm-1": 183, "symmetry": "Bu (⊥ b)", "relative_intensity": 0, "raman_active": false, "kinetic_energy": "O 69%, P 27%", "motion": "bends P₆O₁₈ groups"}, {"frequency_cm-1": 208, "symmetry": "Bu (⊥ b)", "relative_intensity": 0, "raman_active": false, "kinetic_energy": "O 64%, Cr 20%, P 16%", "motion": "bends P₆O₁₈ groups"}, {"frequency_cm-1": 208, "symmetry": "Ag", "relative_intensity": null, "raman_active": true, "kinetic_energy": "O 69%, P 16%", "motion": "bends P₆O₁₈ groups"}, {"frequency_cm-1": 210, "symmetry": "Au (∥ b)", "relative_intensity": 0, "raman_active": false, "kinetic_energy": "O 82%", "motion": "bends P₆O₁₈ groups"}, {"frequency_cm-1": 215, "symmetry": "Bg", "relative_intensity": null, "raman_active": true, "kinetic_energy": "O 78%", "motion": "bends P₆O₁₈ groups"}, {"frequency_cm-1": 221, "symmetry": "Ag", "relative_intensity": null, "raman_active": true, "kinetic_energy": "O 83%", "motion": "bends P₆O₁₈ groups"}, {"frequency_cm-1": 223, "symmetry": "Bg", "relative_intensity": null, "raman_active": true, "kinetic_energy": "O 61%, Cr 34%", "motion": "bends P₆O₁₈ groups"}, {"frequency_cm-1": 227, "symmetry": "Bg", "relative_intensity": null, "raman_active": true, "kinetic_energy": "O 74%", "motion": "bends P₆O₁₈ groups"}, {"frequency_cm-1": 229, "symmetry": "Au (∥ b)", "relative_intensity": 0, "raman_active": false, "kinetic_energy": "O 69%, Cr 17%", "motion": "bends P₆O₁₈ groups"}, {"frequency_cm-1": 232, "symmetry": "Bu (⊥ b)", "relative_intensity": 0, "raman_active": false, "kinetic_energy": "O 70%, Cr 16%", "motion": "bends P₆O₁₈ groups"}, {"frequency_cm-1": 237, "symmetry": "Au (∥ b)", "relative_intensity": 0, "raman_active": false, "kinetic_energy": "O 71%", "motion": "bends P₆O₁₈ groups"}, {"frequency_cm-1": 238, "symmetry": "Ag", "relative_intensity": null, "raman_active": true, "kinetic_energy": "O 77%", "motion": "bends P₆O₁₈ groups"}, {"frequency_cm-1": 244, "symmetry": "Bu (⊥ b)", "relative_intensity": 0, "raman_active": false, "kinetic_energy": "O 66%, P 22%", "motion": "bends P₆O₁₈ groups"}, {"frequency_cm-1": 251, "symmetry": "Bg", "relative_intensity": null, "raman_active": true, "kinetic_energy": "O 82%", "motion": "bends P₆O₁₈ groups"}, {"frequency_cm-1": 255, "symmetry": "Bu (⊥ b)", "relative_intensity": 0, "raman_active": false, "kinetic_energy": "O 87%", "motion": "bends P₆O₁₈ groups"}, {"frequency_cm-1": 255, "symmetry": "Ag", "relative_intensity": null, "raman_active": true, "kinetic_energy": "O 67%, P 18%", "motion": "bends P₆O₁₈ groups"}, {"frequency_cm-1": 256, "symmetry": "Au (∥ b)", "relative_intensity": 0, "raman_active": false, "kinetic_energy": "O 81%", "motion": "bends P₆O₁₈ groups"}, {"frequency_cm-1": 258, "symmetry": "Bu (⊥ b)", "relative_intensity": 0, "raman_active": false, "kinetic_energy": "O 86%", "motion": "bends P₆O₁₈ groups"}, {"frequency_cm-1": 276, "symmetry": "Bg", "relative_intensity": null, "raman_active": true, "kinetic_energy": "O 81%, P 16%", "motion": "bends P₆O₁₈ groups"}, {"frequency_cm-1": 278, "symmetry": "Au (∥ b)", "relative_intensity": 0, "raman_active": false, "kinetic_energy": "O 92%", "motion": "bends P₆O₁₈ groups"}, {"frequency_cm-1": 278, "symmetry": "Ag", "relative_intensity": null, "raman_active": true, "kinetic_energy": "O 88%", "motion": "bends P₆O₁₈ groups"}, {"frequency_cm-1": 283, "symmetry": "Bu (⊥ b)", "relative_intensity": 0, "raman_active": false, "kinetic_energy": "O 86%", "motion": "bends P₆O₁₈ groups"}, {"frequency_cm-1": 290, "symmetry": "Ag", "relative_intensity": null, "raman_active": true, "kinetic_energy": "O 94%", "motion": "bends P₆O₁₈ groups"}, {"frequency_cm-1": 294, "symmetry": "Bg", "relative_intensity": null, "raman_active": true, "kinetic_energy": "O 61%, P 22%, Cr 17%", "motion": "bends P₆O₁₈ groups"}, {"frequency_cm-1": 296, "symmetry": "Au (∥ b)", "relative_intensity": 0, "raman_active": false, "kinetic_energy": "O 83%", "motion": "bends P₆O₁₈ groups"}, {"frequency_cm-1": 307, "symmetry": "Au (∥ b)", "relative_intensity": 0, "raman_active": false, "kinetic_energy": "O 83%", "motion": "bends P₆O₁₈ groups"}, {"frequency_cm-1": 307, "symmetry": "Bg", "relative_intensity": null, "raman_active": true, "kinetic_energy": "O 93%", "motion": "bends P₆O₁₈ groups"}, {"frequency_cm-1": 319, "symmetry": "Bu (⊥ b)", "relative_intensity": 5, "raman_active": false, "kinetic_energy": "O 77%", "motion": "bends P₆O₁₈ groups"}, {"frequency_cm-1": 325, "symmetry": "Bu (⊥ b)", "relative_intensity": 1, "raman_active": false, "kinetic_energy": "O 91%", "motion": "bends P₆O₁₈ groups"}, {"frequency_cm-1": 327, "symmetry": "Ag", "relative_intensity": null, "raman_active": true, "kinetic_energy": "O 49%, Cr 35%, P 17%", "motion": "bends P₆O₁₈ groups"}, {"frequency_cm-1": 328, "symmetry": "Bg", "relative_intensity": null, "raman_active": true, "kinetic_energy": "O 88%", "motion": "bends P₆O₁₈ groups"}, {"frequency_cm-1": 331, "symmetry": "Ag", "relative_intensity": null, "raman_active": true, "kinetic_energy": "O 78%", "motion": "bends P₆O₁₈ groups"}, {"frequency_cm-1": 333, "symmetry": "Au (∥ b)", "relative_intensity": 4, "raman_active": false, "kinetic_energy": "O 55%, Cr 39%"}, {"frequency_cm-1": 342, "symmetry": "Au (∥ b)", "relative_intensity": 0, "raman_active": false, "kinetic_energy": "O 86%", "motion": "bends P₆O₁₈ groups"}, {"frequency_cm-1": 343, "symmetry": "Ag", "relative_intensity": null, "raman_active": true, "kinetic_energy": "O 90%", "motion": "bends P₆O₁₈ groups"}, {"frequency_cm-1": 344, "symmetry": "Bg", "relative_intensity": null, "raman_active": true, "kinetic_energy": "O 60%, Cr 29%", "motion": "bends P₆O₁₈ groups"}, {"frequency_cm-1": 349, "symmetry": "Au (∥ b)", "relative_intensity": 0, "raman_active": false, "kinetic_energy": "O 61%, Cr 23%, P 15%", "motion": "bends P₆O₁₈ groups"}, {"frequency_cm-1": 350, "symmetry": "Ag", "relative_intensity": null, "raman_active": true, "kinetic_energy": "O 48%, Cr 36%, P 16%", "motion": "bends P₆O₁₈ groups"}, {"frequency_cm-1": 351, "symmetry": "Bu (⊥ b)", "relative_intensity": 0, "raman_active": false, "kinetic_energy": "O 82%", "motion": "bends P₆O₁₈ groups"}, {"frequency_cm-1": 355, "symmetry": "Bg", "relative_intensity": null, "raman_active": true, "kinetic_energy": "O 65%, Cr 25%", "motion": "bends P₆O₁₈ groups"}, {"frequency_cm-1": 357, "symmetry": "Bu (⊥ b)", "relative_intensity": 11, "raman_active": false, "kinetic_energy": "O 51%, Cr 37%"}, {"frequency_cm-1": 362, "symmetry": "Ag", "relative_intensity": null, "raman_active": true, "kinetic_energy": "O 60%, Cr 28%", "motion": "bends P₆O₁₈ groups"}, {"frequency_cm-1": 368, "symmetry": "Bu (⊥ b)", "relative_intensity": 3, "raman_active": false, "kinetic_energy": "O 79%, P 18%", "motion": "bends P₆O₁₈ groups"}, {"frequency_cm-1": 374, "symmetry": "Bg", "relative_intensity": null, "raman_active": true, "kinetic_energy": "O 54%, Cr 31%, P 16%", "motion": "bends P₆O₁₈ groups"}, {"frequency_cm-1": 376, "symmetry": "Au (∥ b)", "relative_intensity": 7, "raman_active": false, "kinetic_energy": "O 79%", "motion": "bends P₆O₁₈ groups"}, {"frequency_cm-1": 383, "symmetry": "Bu (⊥ b)", "relative_intensity": 9, "raman_active": false, "kinetic_energy": "O 60%, Cr 32%", "motion": "bends P₆O₁₈ groups"}, {"frequency_cm-1": 386, "symmetry": "Au (∥ b)", "relative_intensity": 0, "raman_active": false, "kinetic_energy": "O 58%, Cr 22%, P 20%", "motion": "bends P₆O₁₈ groups"}, {"frequency_cm-1": 397, "symmetry": "Au (∥ b)", "relative_intensity": 0, "raman_active": false, "kinetic_energy": "O 72%, Cr 22%", "motion": "bends P₆O₁₈ groups"}, {"frequency_cm-1": 398, "symmetry": "Bu (⊥ b)", "relative_intensity": 4, "raman_active": false, "kinetic_energy": "O 76%, Cr 20%", "motion": "bends P₆O₁₈ groups"}, {"frequency_cm-1": 398, "symmetry": "Ag", "relative_intensity": null, "raman_active": true, "kinetic_energy": "O 91%", "motion": "bends P₆O₁₈ groups"}, {"frequency_cm-1": 406, "symmetry": "Bg", "relative_intensity": null, "raman_active": true, "kinetic_energy": "O 94%", "motion": "bends P₆O₁₈ groups"}, {"frequency_cm-1": 410, "symmetry": "Ag", "relative_intensity": null, "raman_active": true, "kinetic_energy": "O 89%", "motion": "bends P₆O₁₈ groups"}, {"frequency_cm-1": 415, "symmetry": "Bg", "relative_intensity": null, "raman_active": true, "kinetic_energy": "O 82%, P 15%", "motion": "bends P₆O₁₈ groups"}, {"frequency_cm-1": 442, "symmetry": "Bg", "relative_intensity": null, "raman_active": true, "kinetic_energy": "O 62%, P 32%", "motion": "bends P₆O₁₈ groups"}, {"frequency_cm-1": 448, "symmetry": "Ag", "relative_intensity": null, "raman_active": true, "kinetic_energy": "O 62%, P 31%", "motion": "bends P₆O₁₈ groups"}, {"frequency_cm-1": 467, "symmetry": "Bu (⊥ b)", "relative_intensity": 14, "raman_active": false, "kinetic_energy": "O 57%, P 34%", "motion": "bends P₆O₁₈ groups"}, {"frequency_cm-1": 472, "symmetry": "Au (∥ b)", "relative_intensity": 0, "raman_active": false, "kinetic_energy": "O 59%, P 26%", "motion": "bends P₆O₁₈ groups"}, {"frequency_cm-1": 484, "symmetry": "Bg", "relative_intensity": null, "raman_active": true, "kinetic_energy": "O 46%, P 36%, Cr 17%", "motion": "bends P₆O₁₈ groups"}, {"frequency_cm-1": 484, "symmetry": "Au (∥ b)", "relative_intensity": 11, "raman_active": false, "kinetic_energy": "O 55%, P 41%", "motion": "bends P₆O₁₈ groups"}, {"frequency_cm-1": 484, "symmetry": "Ag", "relative_intensity": null, "raman_active": true, "kinetic_energy": "O 45%, P 34%, Cr 21%", "motion": "bends P₆O₁₈ groups"}, {"frequency_cm-1": 489, "symmetry": "Bu (⊥ b)", "relative_intensity": 14, "raman_active": false, "kinetic_energy": "O 58%, P 30%", "motion": "bends P₆O₁₈ groups"}, {"frequency_cm-1": 492, "symmetry": "Ag", "relative_intensity": null, "raman_active": true, "kinetic_energy": "O 79%", "motion": "bends P₆O₁₈ groups"}, {"frequency_cm-1": 501, "symmetry": "Bu (⊥ b)", "relative_intensity": 7, "raman_active": false, "kinetic_energy": "O 67%, P 24%", "motion": "bends P₆O₁₈ groups"}, {"frequency_cm-1": 503, "symmetry": "Au (∥ b)", "relative_intensity": 2, "raman_active": false, "kinetic_energy": "O 72%, P 23%", "motion": "bends P₆O₁₈ groups"}, {"frequency_cm-1": 504, "symmetry": "Bg", "relative_intensity": null, "raman_active": true, "kinetic_energy": "O 73%, P 16%", "motion": "bends P₆O₁₈ groups"}, {"frequency_cm-1": 523, "symmetry": "Au (∥ b)", "relative_intensity": 11, "raman_active": false, "kinetic_energy": "O 68%, P 25%", "motion": "bends P₆O₁₈ groups"}, {"frequency_cm-1": 532, "symmetry": "Bu (⊥ b)", "relative_intensity": 19, "raman_active": false, "kinetic_energy": "O 73%, P 24%", "motion": "bends P₆O₁₈ groups"}, {"frequency_cm-1": 539, "symmetry": "Bg", "relative_intensity": null, "raman_active": true, "kinetic_energy": "O 94%", "motion": "bends P₆O₁₈ groups"}, {"frequency_cm-1": 540, "symmetry": "Ag", "relative_intensity": null, "raman_active": true, "kinetic_energy": "O 94%", "motion": "bends P₆O₁₈ groups"}, {"frequency_cm-1": 546, "symmetry": "Ag", "relative_intensity": null, "raman_active": true, "kinetic_energy": "O 69%, P 30%", "motion": "bends P₆O₁₈ groups"}, {"frequency_cm-1": 553, "symmetry": "Bu (⊥ b)", "relative_intensity": 10, "raman_active": false, "kinetic_energy": "O 76%, P 21%", "motion": "bends P₆O₁₈ groups"}, {"frequency_cm-1": 554, "symmetry": "Au (∥ b)", "relative_intensity": 7, "raman_active": false, "kinetic_energy": "O 71%, P 21%", "motion": "bends P₆O₁₈ groups"}, {"frequency_cm-1": 557, "symmetry": "Bg", "relative_intensity": null, "raman_active": true, "kinetic_energy": "O 68%, P 27%", "motion": "bends P₆O₁₈ groups"}, {"frequency_cm-1": 558, "symmetry": "Ag", "relative_intensity": null, "raman_active": true, "kinetic_energy": "O 59%, P 28%", "motion": "bends P₆O₁₈ groups"}, {"frequency_cm-1": 559, "symmetry": "Au (∥ b)", "relative_intensity": 0, "raman_active": false, "kinetic_energy": "O 80%, P 19%", "motion": "bends P₆O₁₈ groups"}, {"frequency_cm-1": 560, "symmetry": "Bu (⊥ b)", "relative_intensity": 3, "raman_active": false, "kinetic_energy": "O 80%, P 17%", "motion": "bends P₆O₁₈ groups"}, {"frequency_cm-1": 570, "symmetry": "Bg", "relative_intensity": null, "raman_active": true, "kinetic_energy": "O 64%, P 25%", "motion": "bends P₆O₁₈ groups"}, {"frequency_cm-1": 572, "symmetry": "Au (∥ b)", "relative_intensity": 5, "raman_active": false, "kinetic_energy": "O 74%, P 19%", "motion": "bends P₆O₁₈ groups"}, {"frequency_cm-1": 583, "symmetry": "Bu (⊥ b)", "relative_intensity": 9, "raman_active": false, "kinetic_energy": "O 67%, P 22%", "motion": "bends P₆O₁₈ groups"}, {"frequency_cm-1": 598, "symmetry": "Ag", "relative_intensity": null, "raman_active": true, "kinetic_energy": "O 70%, P 26%", "motion": "bends P₆O₁₈ groups"}, {"frequency_cm-1": 604, "symmetry": "Bg", "relative_intensity": null, "raman_active": true, "kinetic_energy": "O 69%, P 25%", "motion": "bends P₆O₁₈ groups"}, {"frequency_cm-1": 628, "symmetry": "Bg", "relative_intensity": null, "raman_active": true, "kinetic_energy": "O 72%, P 22%", "motion": "bends P₆O₁₈ groups"}, {"frequency_cm-1": 633, "symmetry": "Ag", "relative_intensity": null, "raman_active": true, "kinetic_energy": "O 69%, P 23%", "motion": "bends P₆O₁₈ groups"}, {"frequency_cm-1": 639, "symmetry": "Bu (⊥ b)", "relative_intensity": 1, "raman_active": false, "kinetic_energy": "O 70%, P 26%", "motion": "bends P₆O₁₈ groups"}, {"frequency_cm-1": 643, "symmetry": "Au (∥ b)", "relative_intensity": 0, "raman_active": false, "kinetic_energy": "O 70%, P 23%", "motion": "bends P₆O₁₈ groups"}, {"frequency_cm-1": 700, "symmetry": "Au (∥ b)", "relative_intensity": 0, "raman_active": false, "kinetic_energy": "O 50%, P 50%", "motion": "stretches P–O symmetrically"}, {"frequency_cm-1": 704, "symmetry": "Bu (⊥ b)", "relative_intensity": 0, "raman_active": false, "kinetic_energy": "O 51%, P 48%", "motion": "stretches P–O"}, {"frequency_cm-1": 719, "symmetry": "Ag", "relative_intensity": null, "raman_active": true, "kinetic_energy": "O 57%, P 43%", "motion": "stretches P–O symmetrically"}, {"frequency_cm-1": 720, "symmetry": "Bg", "relative_intensity": null, "raman_active": true, "kinetic_energy": "O 56%, P 43%", "motion": "stretches P–O symmetrically"}, {"frequency_cm-1": 723, "symmetry": "Bu (⊥ b)", "relative_intensity": 0, "raman_active": false, "kinetic_energy": "O 53%, P 47%", "motion": "stretches P–O symmetrically"}, {"frequency_cm-1": 725, "symmetry": "Au (∥ b)", "relative_intensity": 0, "raman_active": false, "kinetic_energy": "O 53%, P 47%", "motion": "stretches P–O"}, {"frequency_cm-1": 752, "symmetry": "Ag", "relative_intensity": null, "raman_active": true, "kinetic_energy": "P 64%, O 36%", "motion": "stretches P–O"}, {"frequency_cm-1": 752, "symmetry": "Bg", "relative_intensity": null, "raman_active": true, "kinetic_energy": "P 64%, O 36%", "motion": "stretches P–O"}, {"frequency_cm-1": 768, "symmetry": "Ag", "relative_intensity": null, "raman_active": true, "kinetic_energy": "P 60%, O 39%", "motion": "stretches P–O"}, {"frequency_cm-1": 770, "symmetry": "Bg", "relative_intensity": null, "raman_active": true, "kinetic_energy": "P 60%, O 39%", "motion": "stretches P–O"}, {"frequency_cm-1": 791, "symmetry": "Au (∥ b)", "relative_intensity": 5, "raman_active": false, "kinetic_energy": "P 76%, O 24%", "motion": "stretches P–O"}, {"frequency_cm-1": 794, "symmetry": "Bu (⊥ b)", "relative_intensity": 7, "raman_active": false, "kinetic_energy": "P 75%, O 25%", "motion": "stretches P–O"}, {"frequency_cm-1": 901, "symmetry": "Ag", "relative_intensity": null, "raman_active": true, "kinetic_energy": "O 85%", "motion": "stretches P–O antisymmetrically"}, {"frequency_cm-1": 901, "symmetry": "Bg", "relative_intensity": null, "raman_active": true, "kinetic_energy": "O 85%", "motion": "stretches P–O antisymmetrically"}, {"frequency_cm-1": 958, "symmetry": "Au (∥ b)", "relative_intensity": 40, "raman_active": false, "kinetic_energy": "O 81%, P 19%", "motion": "stretches P–O antisymmetrically"}, {"frequency_cm-1": 965, "symmetry": "Bu (⊥ b)", "relative_intensity": 100, "raman_active": false, "kinetic_energy": "O 81%, P 19%", "motion": "stretches P–O antisymmetrically"}, {"frequency_cm-1": 986, "symmetry": "Au (∥ b)", "relative_intensity": 34, "raman_active": false, "kinetic_energy": "O 81%, P 18%", "motion": "stretches P–O antisymmetrically"}, {"frequency_cm-1": 1024, "symmetry": "Bu (⊥ b)", "relative_intensity": 61, "raman_active": false, "kinetic_energy": "O 77%, P 22%", "motion": "stretches P–O antisymmetrically"}, {"frequency_cm-1": 1032, "symmetry": "Ag", "relative_intensity": null, "raman_active": true, "kinetic_energy": "O 79%, P 21%", "motion": "stretches P–O"}, {"frequency_cm-1": 1038, "symmetry": "Bg", "relative_intensity": null, "raman_active": true, "kinetic_energy": "O 78%, P 22%", "motion": "stretches P–O"}, {"frequency_cm-1": 1055, "symmetry": "Ag", "relative_intensity": null, "raman_active": true, "kinetic_energy": "O 71%, P 29%", "motion": "stretches P–O"}, {"frequency_cm-1": 1069, "symmetry": "Bu (⊥ b)", "relative_intensity": 20, "raman_active": false, "kinetic_energy": "O 74%, P 26%", "motion": "stretches P–O"}, {"frequency_cm-1": 1072, "symmetry": "Au (∥ b)", "relative_intensity": 6, "raman_active": false, "kinetic_energy": "O 72%, P 27%", "motion": "stretches P–O"}, {"frequency_cm-1": 1073, "symmetry": "Bg", "relative_intensity": null, "raman_active": true, "kinetic_energy": "O 70%, P 30%", "motion": "stretches P–O"}, {"frequency_cm-1": 1093, "symmetry": "Au (∥ b)", "relative_intensity": 0, "raman_active": false, "kinetic_energy": "O 97%", "motion": "stretches P–O"}, {"frequency_cm-1": 1093, "symmetry": "Bu (⊥ b)", "relative_intensity": 0, "raman_active": false, "kinetic_energy": "O 96%", "motion": "stretches P–O"}, {"frequency_cm-1": 1110, "symmetry": "Ag", "relative_intensity": null, "raman_active": true, "kinetic_energy": "O 89%", "motion": "stretches P–O"}, {"frequency_cm-1": 1111, "symmetry": "Bg", "relative_intensity": null, "raman_active": true, "kinetic_energy": "O 89%", "motion": "stretches P–O"}, {"frequency_cm-1": 1125, "symmetry": "Ag", "relative_intensity": null, "raman_active": true, "kinetic_energy": "O 87%", "motion": "stretches P–O"}, {"frequency_cm-1": 1126, "symmetry": "Bg", "relative_intensity": null, "raman_active": true, "kinetic_energy": "O 85%", "motion": "stretches P–O"}, {"frequency_cm-1": 1155, "symmetry": "Bu (⊥ b)", "relative_intensity": 10, "raman_active": false, "kinetic_energy": "O 77%, P 23%", "motion": "stretches P–O"}, {"frequency_cm-1": 1156, "symmetry": "Au (∥ b)", "relative_intensity": 0, "raman_active": false, "kinetic_energy": "O 76%, P 24%", "motion": "stretches P–O"}, {"frequency_cm-1": 1171, "symmetry": "Au (∥ b)", "relative_intensity": 0, "raman_active": false, "kinetic_energy": "O 76%, P 24%", "motion": "stretches P–O"}, {"frequency_cm-1": 1174, "symmetry": "Bu (⊥ b)", "relative_intensity": 22, "raman_active": false, "kinetic_energy": "O 76%, P 24%", "motion": "stretches P–O"}, {"frequency_cm-1": 1199, "symmetry": "Bg", "relative_intensity": null, "raman_active": true, "kinetic_energy": "O 65%, P 35%", "motion": "stretches P–O"}, {"frequency_cm-1": 1204, "symmetry": "Ag", "relative_intensity": null, "raman_active": true, "kinetic_energy": "O 66%, P 34%", "motion": "stretches P–O"}, {"frequency_cm-1": 1218, "symmetry": "Ag", "relative_intensity": null, "raman_active": true, "kinetic_energy": "O 60%, P 40%", "motion": "stretches P–O antisymmetrically"}, {"frequency_cm-1": 1222, "symmetry": "Bg", "relative_intensity": null, "raman_active": true, "kinetic_energy": "O 62%, P 38%", "motion": "stretches P–O"}, {"frequency_cm-1": 1228, "symmetry": "Au (∥ b)", "relative_intensity": 58, "raman_active": false, "kinetic_energy": "O 57%, P 43%", "motion": "stretches P–O antisymmetrically"}, {"frequency_cm-1": 1231, "symmetry": "Au (∥ b)", "relative_intensity": 14, "raman_active": false, "kinetic_energy": "O 55%, P 45%", "motion": "stretches P–O antisymmetrically"}, {"frequency_cm-1": 1231, "symmetry": "Bu (⊥ b)", "relative_intensity": 75, "raman_active": false, "kinetic_energy": "O 55%, P 45%", "motion": "stretches P–O antisymmetrically"}, {"frequency_cm-1": 1233, "symmetry": "Bg", "relative_intensity": null, "raman_active": true, "kinetic_energy": "O 56%, P 44%", "motion": "stretches P–O antisymmetrically"}, {"frequency_cm-1": 1233, "symmetry": "Ag", "relative_intensity": null, "raman_active": true, "kinetic_energy": "O 55%, P 45%", "motion": "stretches P–O antisymmetrically"}, {"frequency_cm-1": 1252, "symmetry": "Bu (⊥ b)", "relative_intensity": 27, "raman_active": false, "kinetic_energy": "O 58%, P 42%", "motion": "stretches P–O antisymmetrically"}, {"frequency_cm-1": 1260, "symmetry": "Ag", "relative_intensity": null, "raman_active": true, "kinetic_energy": "O 60%, P 40%", "motion": "stretches P–O antisymmetrically"}, {"frequency_cm-1": 1301, "symmetry": "Bu (⊥ b)", "relative_intensity": 11, "raman_active": false, "kinetic_energy": "O 58%, P 42%", "motion": "stretches P–O antisymmetrically"}, {"frequency_cm-1": 1324, "symmetry": "Au (∥ b)", "relative_intensity": 2, "raman_active": false, "kinetic_energy": "O 59%, P 41%", "motion": "stretches P–O antisymmetrically"}, {"frequency_cm-1": 1331, "symmetry": "Bg", "relative_intensity": null, "raman_active": true, "kinetic_energy": "O 59%, P 41%", "motion": "stretches P–O antisymmetrically"}]}, "ground_state": {"method": "r²SCAN+U", "program": "dft", "energy_above_hull_meV_per_atom": 0, "magnetic_order": "antiferromagnetic", "kind_of_order_is_decided_in_this_method": false}, "notes_on_the_results": {"notes": ["The Born charges, as means over directions and each element's atoms, are 3.46 for Cr, 3.84 for P and −1.66 for O. A line's dipole needn't follow from the mean Born charges, since their principal values run from 2.96 to 4.97 for P and from −3.82 to −0.74 for O.", "The remaining notes are on the crystal's structure and ground state.", "The magnetic order is undecided, since the lowest states are too close to rank with confidence.", "The gap depends on the order: in r²SCAN+U and on the same k-points, another state, with a net moment of 3.0 μB per formula unit, has a gap that is 0.07 eV narrower."]}, "run_times": {"this_property": ["r²SCAN+U finite-difference Γ-point phonons with their ground state (52 atoms, 12 k-points, spin-polarised): 2.4 h on 16 vCPUs (AMD EPYC).", "r²SCAN+U single point with Berry-phase polarisation, 79 runs (52 atoms, 24 k-points, spin-polarised): 3.4 to 8.2 min each on 16 vCPUs (AMD EPYC), summing to 7.5 h.", "HSE06 single point (52 atoms, 6 k-points, spin-polarised): 95 s on 16 vCPUs (AMD EPYC).", "HSE06 DFPT permittivity and Born charges with their ground state (52 atoms, 6 k-points, spin-polarised): 52 min on 32 vCPUs (AMD EPYC).", "Together these used 187 vCPU-hours."]}}